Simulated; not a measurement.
{"formula": "Y3Zn3Al8", "space_group": "Immm", "property": "relaxed structure and formation energy", "method": {"name": "r²SCAN", "program": "dft", "known_error": "On alloys and other crystals with few anions or none in our tests, it missed measured formation enthalpies by 0.05 eV per atom and volumes by 1.5% on average. Its competing phases and elements may have used any of our builds. Put on one zero, their energies agreed within 0.13 meV per atom in nine of ten, but about one magnetic run in fifty ended in another state."}, "notes": ["A learned potential took the relaxation's first steps, and DFT finished it. No distortion of lower symmetry was looked for, except any that an order of spins or orbitals brings, so the crystal may be unstable against one.", "The hull is built from a list of measured and predicted phases of these elements, in the same method. Most of those were relaxed by a learned potential and then loosely by DFT, which in a few left the potential's cell as it was.", "In our tests the cohesive energies of 22 transition metals missed by 0.4 eV per atom on average, and a compound carries its elements' errors in proportion.", "The states at the Fermi level are averaged over about 0.1 eV.", "A label such as Y1 counts that element's sites, in the structure's order.", "The formation energy is relative to hcp Y (ferromagnetic in r²SCAN, unlike the real metal; the moments lower that metal by about 40 meV per Y atom), hcp Zn and fcc Al.", "Our list of phases has no other structure of this formula, so none was compared."], "structure": {"cell": {"a": 4.282, "b": 9.944, "c": 12.321}, "sites": [["Y", "2a", 0, 0, 0], ["Y", "4i", 0, 0, 0.3139], ["Zn", "2d", 0.5, 0, 0.5], ["Zn", "4h", 0, 0.209, 0.5], ["Al", "8l", 0, 0.2804, 0.1305], ["Al", "8l", 0, 0.3697, 0.3385]], "relaxed_in": "r²SCAN", "before_relaxation": {"source": "a calculated one from the Alexandria database", "space_group": "Immm", "cell": {"a": 4.281, "b": 10.06, "c": 12.396}, "sites": [["Y", "2a", 0, 0, 0], ["Y", "4i", 0, 0, 0.3144], ["Zn", "2d", 0.5, 0, 0.5], ["Zn", "4h", 0, 0.2079, 0.5], ["Al", "8l", 0, 0.2797, 0.1331], ["Al", "8l", 0, 0.3711, 0.3394]]}}, "values": {"formation_energy_eV_per_atom": -0.396, "energy_above_hull_meV_per_atom": 55, "cohesive_energy_eV_per_atom": 3.65, "band_gap_eV": 0.0, "states_at_fermi_level_per_eV_per_atom": 0.31, "unenhanced_sommerfeld_coefficient_mJ_per_K2_per_mol_of_atoms": 0.72, "density_g_per_cm3": 4.3, "volume_Å3_per_atom": 18.73, "magnetic_order": "none", "dimensions_of_bonding": 3, "is_polar": false, "nearest_neighbours_Å": {"Zn–Al": 2.55, "Al–Al": 2.59, "Y–Zn": 3.09, "Y–Al": 3.13}, "neighbours": {"Y1": "12 Al (8 at 3.20 and 4 at 3.22 Å)", "Y2": "4 Zn (2 at 3.09 and 2 at 3.14 Å) and 12 Al (8 at 3.13, 2 at 3.59 and 2 at 3.69 Å)", "Zn1": "4 Al at 2.71 Å, 4 Zn at 2.98 Å and 4 Y at 3.14 Å [distorted cuboctahedron]", "Zn2": "6 Al (2 at 2.55 and 4 at 2.68 Å), 2 Zn at 2.98 Å and 2 Y at 3.09 Å", "Al1": "3 Al (2 at 2.64 and 1 at 2.71 Å), 3 Zn (2 at 2.68 and 1 at 2.71 Å) and 4 Y (2 at 3.13, 1 at 3.22 and 1 at 3.59 Å) [1 more Al at 3.22 Å]", "Al2": "1 Zn at 2.55 Å, 4 Al (1 at 2.59, 2 at 2.64 and 1 at 2.71 Å) and 4 Y (2 at 3.13 and 2 at 3.20 Å)"}, "shortest_distances_of_other_pairs_Å": {"Y–Y": 3.87}, "lowest_mixture_of_other_formulas": [{"formula": "YZn2Al2", "space_group": "I4/mmm", "share_of_atoms": 0.536, "formation_energy_eV_per_atom": -0.467, "structure_is_by_analogy": true}, {"formula": "YAl3", "space_group": "P6_3/mmc", "share_of_atoms": 0.429, "formation_energy_eV_per_atom": -0.468, "structure_is_from": "the Materials Project"}, {"formula": "Al", "share_of_atoms": 0.036}], "energy_above_that_mixture_meV_per_atom": 55}, "notes_on_the_results": {"notes": ["No lower state came from starting with parallel or opposed spins."]}, "run_times": {"relaxation_and_ground_state": ["The learned potential PET-MAD, first guess at the structure, which DFT may not use (14 atoms): 12 s on 4 vCPUs (Intel Xeon).", "r²SCAN single point, 4 runs (14 atoms): from 9 s (135 k-points, light settings) to 15 s (40 k-points, spin-polarised) on 4 vCPUs (AMD EPYC), summing to 44 s.", "r²SCAN single point, 10 runs: from 7 s (14 atoms, 135 k-points, spin-polarised, light settings) to 16 s (28 atoms, 96 k-points, spin-polarised, light settings) on 16 vCPUs (AMD EPYC), summing to 1.8 min.", "r²SCAN relaxation (14 atoms, 135 k-points, 5 steps): 10 s on 16 vCPUs (AMD EPYC).", "r²SCAN single point with band energies (14 atoms, 160 k-points, bands at 166 k-points): 10 s on 16 vCPUs (AMD EPYC).", "Together these used 37 vCPU-minutes."]}}